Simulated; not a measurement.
{"material": "amorphous SiO₂/largely crystalline HfO₂ with an oxide layer of 50% Al and 50% Ca, at 3.6×10¹⁴ cations/cm²", "family": "thinner and thicker dipole layers between amorphous silica and largely crystalline hafnia", "design": {"dopant": "Al", "codopant": "Ca", "share": 50, "cations": 4}, "added_cations_1e14_per_cm2": {"Al": 1.81, "Ca": 1.81}, "method": "Learned potentials made this structure. NEP89 quenched the two films, and PET-MAD relaxed them, and then, with every mass set to 25 u, melted the middle of the stack at 5000 K, held it at 3200 K for 4.5 ps, cooled it to 1400 K in 9 ps and then to 100 K, and relaxed it. r²SCAN at 500 eV (PAW, Γ point, dipole correction) then relaxed it for up to 12 steps, towards 0.12 eV/Å. Atoms tagged 0 stayed where the potentials put them, and those tagged 2 moved as one body. The undoped stacks' and crystalline oxides' values were calculated beforehand in the DFT code, with the same PAW files. A threshold shift is the vacuum step of a blank, which is the same stack with a layer of HfO₂, less this stack's. The blank's layer has as many cations as this one. What HSE06 adds to the blank is taken from a blank with eight. No cell was tested for whether bonds still join the silica to the hafnia.", "check_against_measurements": "At this dose the method failed its check. With La, Al and Y, mean shifts from the blank were 0.165 V off, where predicting no shift gives 0.166, though the three came out in the measured order. From the stack with no layer, which wasn't the check's zero, they were 0.05 V off. The measured values were interpolated or scaled from other doses, and the other elements and quantities are unchecked at this one. Measured with Al alone, in other stacks: +40 mV for each 10¹⁴/cm² (Suarez-Segovia et al., IEEE Electron Device Letters), and +0.12 V for 0.56 nm of its oxide (Zheng et al., IEEE Transactions on Electron Devices, 2022). No measured shift was compared for Ca.", "limits": "There is no silicon channel, gate metal or fixed charge, and the layer was put at the interface by hand. The potentials have no explicit long-range electrostatics. PET-MAD's energies favour large dipoles more than r²SCAN's do, so it probably exaggerates differences between layers. The slab's free faces can set its gap. The melt's height is fixed by an assumed volume for each oxide, which the added thickness mostly repeats.", "note": "This is one small glass. Its step scatters from glass to glass by 0.6 to 1.2 V, depending on the layer, so only the mean of many is a prediction. A state's shares are as the DFT code divides it among the atoms, and another division would give other shares.", "zero_of_the_shifts": "The blank only adds HfO₂ to HfO₂, which should shift nothing, yet its vacuum step lies 0.21 ± 0.05 V from that of the stack with no layer, for an unknown cause. So the zero of these shifts is unsure by about that much, and those from the blank were mostly more negative than the measured ones.", "threshold_shift_of_all_cells_V": {"mean": -0.305, "standard_error": 0.076, "cells": 128, "mean_from_the_stack_with_no_layer": -0.091}, "r2SCAN": {"vacuum_step_hafnia_less_silica_eV": -2.195, "slab_gap_eV": 3.615, "highest_filled_state_shares": {"O": 0.94, "Si": 0.04, "Hf": 0.0, "Al": 0.0, "Ca": 0.02}, "lowest_empty_state_shares": {"O": 0.39, "Si": 0.0, "Hf": 0.6, "Al": 0.0, "Ca": 0.0}, "threshold_shift_V": 0.32, "largest_force_left_eV_per_angstrom": 0.103, "dopants": {"Al": {"effective_coordination_number": 3.93, "oxygen_bond_angstrom": 1.787, "share_of_its_oxygens_on_Si": 0.38, "share_of_its_oxygens_on_Hf": 0.62}, "Ca": {"effective_coordination_number": 5.42, "oxygen_bond_angstrom": 2.371, "share_of_its_oxygens_on_Si": 0.3, "share_of_its_oxygens_on_Hf": 0.8}}, "Si_O_Si_bridges": 45, "oxygens_on_one_Si": 6, "O_O_bonds": 0}, "structure_from_the_learned_potentials": {"cell_angstrom": [10.5, 10.5, 28.0], "elements": "O Si Si Si O O O Si O O O Si Si O Si O Si Si Si O Si O O Si O O O Si Si O O O O O Si O O Si O O Si O O O O Si O O Si O O O O Si O Si O O O Si Si O O Si O O O O O O O O Hf O O Hf O O O O Hf O O Hf Hf O Hf O O O Hf O Hf O O O O O Hf O Hf O O O Hf O O Hf O O Hf Hf O O Hf O O O O Hf Hf O O O O Hf O Hf O O Hf O O O Hf O O O Hf O Hf O O Hf O O Al O Ca O Ca O Al", "tags": "111000111110010001101110010110011100010110000011001010110000011100100001212122111212211222111112212121112212111121222211221111222212112222221121111111111", "positions_angstrom": [[3.709, 3.478, 12.593], [4.59, 4.389, 11.586], [6.632, 7.058, 9.325], [1.159, 3.825, 6.169], [6.919, 7.622, 6.185], [6.469, 1.469, 6.406], [10.336, 4.12, 10.12], [10.18, 3.862, 11.714], [9.34, 10.466, 13.022], [6.101, 9.78, 10.14], [3.917, 10.456, 11.455], [8.874, 3.632, 6.494], [10.361, 4.846, 8.67], [7.705, 8.328, 14.555], [3.841, 4.795, 5.973], [1.033, 4.197, 7.756], [7.846, 0.888, 7.083], [6.834, 0.728, 9.976], [4.617, 10.467, 10.026], [4.77, 3.497, 5.574], [7.456, 5.261, 11.524], [9.961, 0.728, 10.42], [2.18, 9.847, 13.35], [8.081, 8.376, 7.068], [1.217, 0.791, 8.406], [8.899, 4.826, 12.166], [1.856, 8.238, 7.586], [6.288, 9.102, 14.184], [0.572, 10.406, 9.618], [8.982, 2.022, 6.788], [10.392, 9.069, 9.038], [6.246, 4.14, 11.619], [5.597, 7.456, 10.488], [6.979, 6.473, 12.476], [2.26, 1.358, 7.303], [3.602, 4.779, 7.572], [3.718, 9.927, 8.796], [9.164, 0.976, 11.804], [2.317, 4.683, 5.38], [7.623, 1.162, 11.291], [2.211, 2.845, 12.928], [7.567, 8.204, 8.628], [1.594, 2.268, 6.154], [10.159, 4.002, 5.543], [4.715, 6.122, 5.651], [6.066, 3.047, 6.457], [4.418, 5.941, 12.141], [5.354, 1.456, 9.797], [0.318, 7.854, 8.062], [0.245, 6.421, 8.836], [1.608, 9.828, 10.69], [8.157, 9.908, 6.527], [1.088, 4.032, 12.514], [4.162, 3.597, 8.514], [1.964, 1.624, 11.876], [5.544, 7.129, 12.056], [7.372, 3.883, 5.932], [3.384, 2.216, 8.115], [7.768, 0.681, 8.669], [3.17, 9.232, 7.42], [5.41, 7.195, 6.661], [4.087, 4.118, 10.053], [7.561, 5.858, 9.995], [2.353, 0.021, 11.943], [5.585, 6.609, 8.176], [2.811, 0.039, 6.526], [2.119, 2.264, 14.425], [9.612, 7.793, 6.941], [8.996, 4.578, 7.817], [4.389, 8.449, 6.729], [5.712, 3.369, 8.029], [5.468, 8.47, 12.922], [4.165, 0.054, 22.191], [9.494, 10.001, 16.192], [5.638, 0.056, 20.806], [2.93, 0.15, 18.479], [2.873, 8.812, 22.563], [8.158, 7.054, 20.612], [6.901, 0.095, 17.126], [7.027, 8.774, 18.974], [0.564, 5.362, 17.236], [8.161, 3.555, 20.613], [9.523, 5.249, 18.579], [4.166, 3.555, 22.194], [6.75, 5.308, 21.098], [1.727, 10.362, 16.765], [8.26, 3.626, 15.172], [5.633, 7.056, 20.804], [0.066, 1.805, 22.614], [0.066, 8.806, 22.616], [5.667, 1.804, 17.481], [8.831, 1.793, 15.002], [8.478, 3.445, 18.553], [4.165, 8.876, 18.688], [1.67, 8.838, 18.894], [2.912, 0.056, 20.605], [5.313, 8.804, 22.619], [4.384, 0.306, 16.97], [9.418, 3.555, 22.194], [6.826, 0.113, 14.18], [1.499, 5.31, 21.092], [4.686, 3.556, 16.956], [1.776, 3.802, 16.98], [1.632, 7.095, 16.937], [1.503, 1.807, 21.091], [0.382, 7.058, 20.801], [4.518, 6.988, 17.016], [6.753, 1.805, 21.099], [7.271, 5.408, 15.231], [9.493, 1.792, 18.169], [5.59, 8.893, 17.293], [8.367, 7.092, 18.532], [5.638, 3.556, 20.807], [6.986, 5.296, 18.862], [1.502, 8.808, 21.089], [0.387, 0.057, 20.8], [0.064, 5.307, 22.616], [5.311, 5.306, 22.62], [6.995, 7.218, 17.031], [3.075, 3.539, 18.49], [9.415, 7.056, 22.194], [8.164, 0.049, 20.613], [4.225, 5.287, 18.765], [9.547, 8.812, 18.575], [4.3, 1.864, 18.892], [8.413, 0.065, 18.398], [2.91, 3.558, 20.61], [9.42, 0.053, 22.193], [8.124, 5.308, 22.567], [8.126, 1.808, 22.568], [0.435, 8.826, 17.09], [2.87, 5.311, 22.563], [1.799, 1.816, 18.941], [7.249, 3.3, 16.893], [6.751, 8.806, 21.097], [2.906, 7.065, 20.608], [0.385, 3.558, 20.801], [2.874, 1.808, 22.562], [4.162, 7.057, 22.192], [5.314, 1.805, 22.62], [3.08, 7.087, 18.488], [1.71, 5.394, 18.969], [8.124, 8.805, 22.57], [5.642, 5.352, 17.313], [5.168, 8.963, 15.345], [9.535, 7.006, 16.566], [8.004, 6.965, 15.559], [9.61, 2.466, 12.261], [0.534, 1.935, 16.115], [9.833, 4.117, 16.104], [3.279, 0.169, 14.93], [7.056, 1.848, 19.011], [8.582, 0.058, 14.62]]}, "structure_after_r2SCAN": {"cell_angstrom": [10.5, 10.5, 28.0], "elements": "O Si Si Si O O O Si O O O Si Si O Si O Si Si Si O Si O O Si O O O Si Si O O O O O Si O O Si O O Si O O O O Si O O Si O O O O Si O Si O O O Si Si O O Si O O O O O O O O Hf O O Hf O O O O Hf O O Hf Hf O Hf O O O Hf O Hf O O O O O Hf O Hf O O O Hf O O Hf O O Hf Hf O O Hf O O O O Hf Hf O O O O Hf O Hf O O Hf O O O Hf O O O Hf O Hf O O Hf O O Al O Ca O Ca O Al", "tags": "111000111110010001101110010110011100010110000011001010110000011100100001212122111212211222111112212121112212111121222211221111222212112222221121111111111", "positions_angstrom": [[3.646, 3.6, 12.626], [4.531, 4.469, 11.588], [6.617, 7.08, 9.316], [1.159, 3.825, 6.169], [6.919, 7.622, 6.185], [6.469, 1.469, 6.406], [10.24, 4.201, 10.139], [10.121, 3.985, 11.726], [9.138, 10.692, 13.07], [6.112, 9.866, 10.231], [3.887, 10.589, 11.432], [8.874, 3.632, 6.494], [10.361, 4.846, 8.67], [7.362, 8.786, 14.442], [3.841, 4.795, 5.973], [1.033, 4.197, 7.756], [7.846, 0.888, 7.083], [6.814, 0.817, 9.953], [4.613, 10.517, 10.014], [4.77, 3.497, 5.574], [7.377, 5.348, 11.555], [9.92, 0.702, 10.434], [2.054, 9.965, 13.267], [8.081, 8.376, 7.068], [1.217, 0.791, 8.406], [8.788, 4.872, 12.26], [1.856, 8.238, 7.586], [5.944, 9.498, 13.995], [0.538, 10.422, 9.6], [8.982, 2.022, 6.788], [10.392, 9.069, 9.038], [6.184, 4.225, 11.724], [5.585, 7.527, 10.46], [6.898, 6.589, 12.485], [2.26, 1.358, 7.303], [3.602, 4.779, 7.572], [3.718, 9.927, 8.796], [9.108, 1.108, 11.766], [2.317, 4.683, 5.38], [7.606, 1.414, 11.203], [2.118, 3.019, 12.879], [7.567, 8.204, 8.628], [1.594, 2.268, 6.154], [10.159, 4.002, 5.543], [4.715, 6.122, 5.651], [6.066, 3.047, 6.457], [4.345, 6.03, 12.092], [5.328, 1.498, 9.723], [0.318, 7.854, 8.062], [0.245, 6.421, 8.836], [1.615, 9.904, 10.65], [8.157, 9.908, 6.527], [1.044, 4.232, 12.461], [4.162, 3.597, 8.514], [1.945, 1.764, 11.85], [5.451, 7.232, 12.027], [7.372, 3.883, 5.932], [3.384, 2.216, 8.115], [7.768, 0.681, 8.669], [3.17, 9.232, 7.42], [5.41, 7.195, 6.661], [4.086, 4.13, 10.058], [7.521, 5.881, 10.024], [2.319, 0.149, 11.886], [5.585, 6.609, 8.176], [2.811, 0.039, 6.526], [1.903, 2.516, 14.387], [9.612, 7.793, 6.941], [8.996, 4.578, 7.817], [4.389, 8.449, 6.729], [5.712, 3.369, 8.029], [5.234, 8.572, 12.859], [3.654, 0.638, 22.002], [8.998, 10.587, 16.148], [5.127, 0.639, 20.617], [2.454, 0.722, 18.31], [2.362, 9.395, 22.374], [7.647, 7.637, 20.422], [6.45, 0.682, 16.908], [6.537, 9.372, 18.79], [0.092, 5.918, 17.026], [7.65, 4.138, 20.424], [9.043, 5.783, 18.368], [3.654, 4.138, 22.004], [6.239, 5.891, 20.908], [1.268, 10.894, 16.604], [7.798, 4.134, 14.938], [5.122, 7.639, 20.615], [-0.445, 2.388, 22.425], [-0.445, 9.389, 22.427], [5.202, 2.377, 17.299], [8.366, 2.308, 14.77], [7.982, 3.995, 18.366], [3.673, 9.428, 18.523], [1.168, 9.417, 18.726], [2.401, 0.639, 20.416], [4.802, 9.387, 22.43], [3.949, 0.819, 16.85], [8.906, 4.138, 22.005], [6.474, 0.504, 13.861], [0.988, 5.893, 20.903], [4.24, 4.132, 16.778], [1.315, 4.365, 16.771], [1.181, 7.655, 16.764], [0.992, 2.39, 20.901], [-0.13, 7.642, 20.612], [4.077, 7.574, 16.837], [6.242, 2.388, 20.91], [6.72, 5.903, 15.25], [9.022, 2.364, 18.007], [5.137, 9.464, 17.145], [7.914, 7.644, 18.374], [5.126, 4.139, 20.618], [6.498, 5.853, 18.661], [0.991, 9.391, 20.9], [-0.124, 0.64, 20.611], [-0.447, 5.89, 22.427], [4.8, 5.89, 22.43], [6.562, 7.81, 16.886], [2.61, 4.123, 18.292], [8.904, 7.639, 22.004], [7.652, 0.632, 20.424], [3.739, 5.866, 18.561], [9.07, 9.351, 18.438], [3.808, 2.445, 18.698], [7.956, 0.622, 18.176], [2.399, 4.141, 20.42], [8.909, 0.636, 22.004], [7.613, 5.891, 22.378], [7.615, 2.391, 22.379], [-0.018, 9.367, 16.958], [2.359, 5.895, 22.374], [1.308, 2.389, 18.745], [6.827, 3.763, 16.681], [6.24, 9.389, 20.908], [2.395, 7.648, 20.418], [-0.126, 4.141, 20.612], [2.363, 2.392, 22.373], [3.651, 7.64, 22.003], [4.803, 2.388, 22.43], [2.624, 7.637, 18.297], [1.211, 5.956, 18.775], [7.613, 9.388, 22.38], [5.203, 5.931, 17.077], [4.822, 9.505, 15.163], [9.097, 7.541, 16.422], [7.568, 7.438, 15.454], [9.692, 2.542, 12.21], [0.132, 2.47, 15.939], [9.378, 4.688, 15.825], [2.902, 0.488, 14.866], [6.556, 2.424, 18.832], [8.163, 0.531, 14.498]]}, "run_times": ["melt and quench of 2 cells with the learned potential PET-MAD, 64 runs (153 atoms): 3,004 to 7,152 s each on 4 vCPUs (AMD EPYC).", "r²SCAN relaxation, 128 runs (153 atoms): 80 to 699 s each on 16 vCPUs (AMD EPYC, Intel Xeon).", "HSE06 single point, 4 runs (153 atoms): 375 to 753 s each on 16 vCPUs (AMD EPYC, Intel Xeon)."]}